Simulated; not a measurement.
{"formula": "Sc3SnB", "space_group": "Pm-3m", "property": "phonon spectrum", "method": {"name": "harmonic phonons by finite displacements in r²SCAN", "program": "The DFT code for the forces and phonopy 4.13 for the interpolation, with our own scripts for the force constants and sums", "known_error": "In our tests on crystals that r²SCAN makes metals without moments, the entropy at 298 K was typically 2% from the measured one and at worst 13% too low (13 crystals), the highest optical frequency at Γ, without any longitudinal shift, typically 4% and at worst 14% (14), and the zone's boundary wasn't tested."}, "notes": ["The force constants are from frozen waves at 6 distinct wavevectors, on a superlattice that is at least 16 Å across.", "The electrons are smeared by 0.15 eV, which weakens any anomaly that comes from the Fermi surface.", "The sums over the modes are given whether or not the crystal survives to each temperature, and leave out anharmonicity, thermal expansion and the electrons' part.", "The k-points can move a metal's low modes far: in our tests a denser mesh raised one by half in one metal, and made a large imaginary one real in another.", "An instability that the Fermi surface causes between the calculated wavevectors could be missed, as could a weak one to a uniform strain.", "The Debye temperature is that of a Debye spectrum with the same mean frequency, and can lie far from the usual one, which rests on the sound waves.", "The dispersion's lines are in the reciprocal axes of the conventional cell, and run from Γ up to the wave that doubles the primitive cell. A point with * is interpolated, which is least sure for the lowest branches, and can make a real mode imaginary.", "The values leave out spin–orbit coupling."], "caution": "Some of these results are doubtful; see the notes after them.", "structure": {"cell": {"a": 4.647}, "sites": [["Sc", "3c", 0, 0.5, 0.5], ["Sn", "1a", 0, 0, 0], ["B", "1b", 0.5, 0.5, 0.5]], "relaxed_in": "r²SCAN", "starting_structure": "a measured one from the Crystallography Open Database"}, "values": {"has_imaginary_modes": false, "highest_frequency_cm-1": 580, "optical_frequencies_at_gamma_cm-1": [126, 126, 126, 172, 172, 172, 242, 242, 242, 485, 485, 485], "frequencies_at_zone_boundary_cm-1": {"M": [79, 99, 102, 102, 164, 164, 172, 172, 202, 246, 290, 345, 507, 562, 562], "X": [92, 92, 107, 130, 130, 162, 173, 173, 183, 231, 231, 310, 518, 518, 580], "R": [105, 105, 105, 109, 109, 109, 216, 216, 216, 297, 297, 358, 564, 564, 564]}, "dispersion_cm-1": {"(ζ, 0, 0)": {"ζ = 0": [0, 0, 0, 126, 126, 126, 172, 172, 172, 242, 242, 242, 485, 485, 485], "ζ = 1/8*": [34, 34, 57, 127, 127, 135, 170, 172, 172, 241, 241, 250, 489, 489, 505], "ζ = 1/4*": [63, 63, 90, 129, 129, 158, 166, 172, 172, 238, 238, 272, 501, 501, 545], "ζ = 3/8*": [84, 84, 104, 130, 130, 163, 172, 172, 176, 233, 233, 298, 513, 513, 572], "ζ = 1/2": [92, 92, 107, 130, 130, 162, 173, 173, 183, 231, 231, 310, 518, 518, 580]}, "(ζ, ζ, 0)": {"ζ = 0": [0, 0, 0, 126, 126, 126, 172, 172, 172, 242, 242, 242, 485, 485, 485], "ζ = 1/8*": [47, 53, 72, 128, 132, 140, 169, 172, 172, 240, 244, 255, 492, 502, 515], "ζ = 1/4": [80, 83, 100, 133, 136, 157, 165, 170, 196, 230, 256, 288, 503, 536, 559], "ζ = 3/8*": [90, 95, 104, 108, 152, 166, 167, 171, 213, 232, 278, 327, 506, 557, 569], "ζ = 1/2": [79, 99, 102, 102, 164, 164, 172, 172, 202, 246, 290, 345, 507, 562, 562]}, "(ζ, ζ, ζ)": {"ζ = 0": [0, 0, 0, 126, 126, 126, 172, 172, 172, 242, 242, 242, 485, 485, 485], "ζ = 1/8*": [60, 60, 81, 132, 132, 146, 167, 172, 172, 243, 243, 258, 505, 505, 521], "ζ = 1/4*": [91, 91, 103, 128, 128, 149, 190, 190, 191, 257, 257, 298, 538, 538, 557], "ζ = 3/8*": [102, 102, 105, 113, 113, 123, 210, 210, 212, 284, 284, 340, 558, 558, 560], "ζ = 1/2": [105, 105, 105, 109, 109, 109, 216, 216, 216, 297, 297, 358, 564, 564, 564]}}, "density_of_states": {"bin_width_cm-1": 40, "percent_of_modes": [0, 2, 21, 16, 14, 10, 8, 5, 3, 0, 0, 0, 5, 9, 6]}, "mean_frequency_cm-1": 246, "mean_frequency_by_element_cm-1": {"Sc": 203, "Sn": 100, "B": 520}, "debye_temperature_of_the_mean_frequency_K": 471, "widest_gap_cm-1": 127, "branch_groups": [{"branches": 12, "range_cm-1": [0, 358], "kinetic_energy_percent": {"Sc": 73, "Sn": 25}}, {"branches": 3, "range_cm-1": [485, 580], "kinetic_energy_percent": {"B": 93}}], "zero_point_energy_meV_per_atom": 45.7, "vibrational_free_energy_meV_per_atom": {"50 K": 45, "100 K": 43, "200 K": 28, "298 K": 4, "600 K": -109, "1000 K": -318}, "vibrational_entropy_J_per_K_mol_atoms": {"50 K": 2.2, "100 K": 8.3, "200 K": 19.3, "298 K": 27.5, "600 K": 43.5, "1000 K": 56.0}, "isochoric_heat_capacity_J_per_K_mol_atoms": {"50 K": 5.3, "100 K": 12.5, "200 K": 19.0, "298 K": 21.6, "600 K": 24.0, "1000 K": 24.6}, "isochoric_specific_heat_at_298_K_J_per_g_K": 0.409, "mean_on_site_force_constant_N_per_m": {"Sc": 126, "Sn": 73, "B": 177}, "rms_displacement_along_one_axis_at_298_K_Å": {"Sc": 0.08, "Sn": 0.083, "B": 0.07}, "rms_displacement_along_one_axis_at_0_K_Å": {"Sc": 0.046, "Sn": 0.038, "B": 0.057}}, "ground_state": {"method": "r²SCAN", "program": "dft", "energy_above_hull_meV_per_atom": 0, "magnetic_order": "none"}, "notes_on_the_results": {"notes": ["The zone's boundary is listed only where a wave doubles the cell. The softest mode there has 100% of its kinetic energy on Sc. Sc moves furthest.", "It's calculated as a metal, without LO–TO splitting, so if the real crystal has a gap, the top of each band of modes may be too low.", "The remaining notes are on the crystal's structure and ground state.", "Its volume ends 5% larger than in the measured structure from which it began, which is beyond the usual error."]}, "run_times": {"this_property": ["r²SCAN single point (5 atoms, 864 k-points): 12 s on 4 vCPUs (Intel Xeon).", "r²SCAN single point, 15 runs: from 17 s (5 atoms, 864 k-points) to 2.1 min (20 atoms, 216 k-points) on 16 vCPUs, summing to 13 min.", "phonopy, phonon spectrum and thermal properties from given force constants (5 atoms): 1 s on 4 vCPUs (AMD EPYC).", "phonopy, phonon density of states from given force constants (5 atoms): 2 s on 4 vCPUs (AMD EPYC).", "phonopy, phonon dispersion from given force constants (5 atoms): 2 s on 4 vCPUs (AMD EPYC).", "Together these used 3.5 vCPU-hours."]}}